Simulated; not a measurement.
{"formula": "CaPt2Al2", "space_group": "P4/nmm", "property": "plasma frequency and Fermi velocity", "method": {"name": "r²SCAN", "program": "The DFT code and BoltzTraP2 26.3.1", "known_error": "In our tests on 28 metals, its plasma frequencies missed the measured ones by 13% in the median and were mostly too high, most of all in the magnets Fe and FeSn, at 1.7 and 2.6 times the measured."}, "notes": ["BoltzTraP2 interpolated the bands from 702 irreducible k-points. The sums over the Fermi surface are at 300 K, without spin–orbit coupling. The plasma frequency is Drude's, unscreened. All electrons are taken to have one mean free path λ, which isn't calculated. Correlations that make electrons heavier are left out."], "caution": "The crystal's structure or ground state is in some doubt; see the notes after the results.", "values": {"plasma_frequency_eV": 4.08, "rms_fermi_velocity_1e5_m_per_s": 4.87, "resistivity_times_mean_free_path_1e-16_ohm_m2": 15.3, "lowest_plasma_frequency_eV": 3.33, "highest_plasma_frequency_eV": 4.41, "resistivity_times_mean_free_path_along_best_axis_1e-16_ohm_m2": 13.0, "resistivity_times_mean_free_path_along_worst_axis_1e-16_ohm_m2": 23.7}, "structure": {"origin_choice": 2, "cell": {"a": 4.157, "c": 10.691}, "sites": [["Ca", "2c", 0.25, 0.25, 0.2504], ["Pt", "2a", 0.75, 0.25, 0], ["Pt", "2c", 0.25, 0.25, 0.6353], ["Al", "2b", 0.75, 0.25, 0.5], ["Al", "2c", 0.25, 0.25, 0.8694]], "relaxed_in": "r²SCAN", "starting_structure": "a calculated one from the Alexandria database"}, "ground_state": {"method": "r²SCAN", "program": "dft", "energy_above_hull_meV_per_atom": 6, "magnetic_order": "none"}, "notes_on_the_results": {"notes": ["The plasma frequency is 4.41 eV in the ab plane and 3.33 along c, with a root mean square of 4.08. On their own k-mesh, these sums have 0.50 states per eV and atom at the Fermi level.", "The resistivity times λ is 13.0 × 10⁻¹⁶ Ω m² in the ab plane and 23.7 along c, with a harmonic mean of 15.3.", "The remaining notes are on the crystal's structure and ground state.", "The crystal lies 6 meV per atom above another structure of this formula, one from OQMD in space group I4/mmm."]}, "run_times": {"this_property": ["r²SCAN single point with band energies (10 atoms, 256 k-points, bands at 50 k-points): 19 s on 4 vCPUs (AMD EPYC).", "r²SCAN single point with band energies, 6 runs (10 atoms, 256 k-points): from 7 s (bands at 126 k-points) to 16 s (bands at 702 k-points) on 16 vCPUs, summing to 67 s.", "BoltzTraP2, band interpolation and Boltzmann transport, 4 runs (10 atoms, 10 bands): from 6 s (126 irreducible k-points) to 11 s (702 irreducible k-points) on 4 vCPUs (AMD EPYC), summing to 30 s.", "Together these used 21 vCPU-minutes."]}}